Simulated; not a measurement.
{"formula": "Ba2HfTiS6", "space_group": "R-3m", "property": "pair of antisites", "of": {"defect": "two of Ba, Hf and Ti on each other's sites", "charge": 0}, "method": {"name": "r²SCAN supercell, relaxed in a fixed cell", "program": "dft", "known_error": "It wasn't checked against measurement; in our tests larger cells changed it by up to 0.52 eV, and may change it by more where the two atoms aren't neighbours or leave their sites."}, "notes": ["Only the neutral defect was calculated, though in a crystal with a gap a charged one may cost less.", "An element's sites are numbered in the order in which the structure lists them.", "The values leave out spin–orbit coupling."], "caution": "The crystal's structure or ground state is in some doubt; see the notes after the results.", "structure": {"cell": {"a": 6.917, "c": 34.956}, "sites": [["Ba", "6c", 0, 0, 0.1266], ["Ba", "6c", 0, 0, 0.2915], ["Hf", "6c", 0, 0, 0.4128], ["Ti", "3a", 0, 0, 0], ["Ti", "3b", 0, 0, 0.5], ["S", "18h", 0.1625, 0.8375, 0.0399], ["S", "18h", 0.1643, 0.8357, 0.4585]], "relaxed_in": "r²SCAN", "starting_structure": "a calculated one from the Alexandria database"}, "values": {"energy_to_exchange_two_nearby_atoms_eV": null}, "ground_state": {"method": "r²SCAN", "program": "dft", "energy_above_hull_meV_per_atom": 36, "magnetic_order": "none"}, "notes_on_the_results": {"notes": ["Its energy isn't settled. Of the 26 atoms over 5.4 Å away, it moves 8 by more than the 0.5 Å that is allowed. The largest such move is S's 0.67 Å, so the supercell may be too small for it, or the crystal unstable. The crystal itself has a lower form, into which the defect lets it relax. With both atoms back on their own sites, the supercell of 60 atoms relaxes to 13 meV per atom under the crystal, or 0.80 eV in all. There S has moved furthest, by 0.64 Å, and to within 0.1 Å the space group is Cm. In a supercell of 60 atoms that repeats every 12.0 Å, the calculation gave −0.17 eV for the exchange of Hf–Ti1 (4.86 Å). The swap is set against the supercell relaxed without it, which lies 0.80 eV under the undistorted crystal. A lone swap's energy in this crystal may be very different, so nothing here counts as a value. A learned potential (PET-OMat) finds the crystal itself ready to distort, as DFT does, so DFT started from the undistorted crystal. Other minima weren't looked for, and one may be lower. Ba1–Ti2 (4.23 Å) doesn't count, since on relaxing one of the two atoms goes back to its own site.", "The remaining notes are on the crystal's structure and ground state.", "In r²SCAN, a gap as narrow as this crystal's is often half the real one, or less."]}, "run_times": {"this_property": ["The learned potential PET-OMat, relaxations of a supercell with an antisite pair (60 atoms, 9 defect positions): 47 s on 16 vCPUs (AMD EPYC).", "r²SCAN relaxation in a fixed cell, 10 runs (60 atoms, 8 k-points): from 56 s (8 steps) to 2.2 min (19 steps) on 16 vCPUs (AMD EPYC), summing to 16 min.", "r²SCAN single point, 21 runs: from 25 s (60 atoms, 8 k-points, spin-polarised) to 60 s (60 atoms, 30 k-points) on 16 vCPUs (AMD EPYC), summing to 15 min.", "r²SCAN single point (20 atoms, 24 k-points): 15 s on 4 vCPUs (AMD EPYC).", "Together these used 8.5 vCPU-hours.", "Its runs, timed or not, include those on the perfect crystal."]}}